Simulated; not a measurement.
{"formula": "NaAuC2", "space_group": "P4/mmm", "property": "refractive index and optical absorption", "method": {"name": "r²SCAN by independent particles, moved to HSE06's gap, without excitons, local fields, phonons or spin–orbit coupling", "program": "dft", "known_error": "In our tests on 54 crystals with direct gaps over 1.2 eV, it missed the refractive index measured below the gap by 3% on average, while Abbe numbers were about a quarter too high, and absorption near the edge was often only half the measured."}, "notes": ["Local fields, which are strong in a molecule or a molecular ion, would lower the index most along its bonds, and can halve the birefringence. If p, d or f levels of Au form a band edge, spin–orbit coupling mixes them, which can brighten a weak or forbidden transition, though not one that parity forbids, and can shrink the spread between polarisations.", "The onsets share the error of HSE06's gap. In our tests on 150 semiconductors to which it gave 1 to 4 eV, HSE06 missed the measured gap by 0.3 eV on average, and was up to about 1 eV too narrow in ionic ones.", "The remaining notes are on the crystal's structure and ground state.", "In an intermetallic compound, boride, carbide or silicide of a transition metal, the gap in r²SCAN can be too wide as well as too narrow.", "With spin–orbit coupling a gap in r²SCAN is usually too narrow, so it needn't be nearer the real one than the gap without."], "caution": "Some of these results are doubtful; see the notes after them.", "values": {"refractive_index_at_long_wavelengths": 2.2, "electronic_permittivity": 4.82, "refractive_index_at_589_nm": 2.37, "refractive_index_at_589_nm_by_polarisation": {"across c": 2.05, "along c": 2.9}, "birefringence_at_long_wavelengths": 0.685, "birefringence_at_589_nm": 0.842, "abbe_number": null, "onset_of_direct_absorption_at_1_per_μm_eV": 2.88, "onset_above_band_gap_eV": 1.09, "onset_of_direct_absorption_at_10_per_μm_eV": 3.17, "direct_absorption_at_589_nm_per_μm": 0, "efficiency_of_an_ideal_solar_cell_0.5_μm_thick_by_direct_absorption_percent": 3.5}, "structure": {"cell": {"a": 3.729, "c": 5.201}, "sites": [["Na", "1a", 0, 0, 0], ["Au", "1d", 0.5, 0.5, 0.5], ["C", "2h", 0.5, 0.5, 0.119]], "relaxed_in": "r²SCAN", "starting_structure": "a calculated one from the Materials Project"}, "ground_state": {"method": "r²SCAN", "program": "dft", "energy_above_hull_meV_per_atom": 367, "magnetic_order": "none"}, "notes_on_the_results": {"notes": ["Every transition is moved up by 0.69 eV, which makes the least direct gap 2.07 eV, as in HSE06. The band gap in HSE06 is 1.79 eV, and without phonons nothing is absorbed between the two.", "The transition across r²SCAN's least direct gap, at R, is forbidden or nearly so: its Kane energy 2|p|²/m is under 0.01 eV. The first transition at that point whose mean Kane energy is 1 eV or more lies 0.82 eV higher.", "Direct absorption that is under 1 per μm, but can still matter in a thick piece, begins at the least direct gap of 2.07 eV.", "Some polarisation reaches 1 per μm at 2.87 eV, and at 3.21 eV all of them do, a spread of 0.35 eV. By axis, it is first reached at 3.21 eV across c and 2.87 eV along c.", "Up to 9 eV, the mean ε₂, smoothed by 0.1 eV, has peaks of 5.8 at 3.9 eV and 5.1 at 5.9 eV.", "The mean index rises by 0.1802 from 656 to 486 nm, for an Abbe number of 7.6, which doesn't count, since the crystal absorbs at or near those wavelengths.", "Sunlight (AM1.5G) offers 19.9 mA/cm² above the band gap of 1.79 eV, of which a film 500 nm thick on a mirror, with no reflection at its front, absorbs 2.7 by direct transitions. With only the radiative loss of a perfect absorber with that gap, a film's efficiency would be 3.5%.", "Spin–orbit coupling, which is left out, narrows the least direct gap by 0.11 eV, and may move the onsets by as much."]}, "run_times": {"this_property": ["HSE06 single point with band energies (4 atoms, 245 k-points, bands at 8 k-points): 10 s on 16 vCPUs (AMD EPYC).", "r²SCAN single point with independent-particle optics (4 atoms, 216 k-points, 34 bands, k·p interpolation between the k-points): 27 s on 4 vCPUs (AMD EPYC).", "r²SCAN single point with independent-particle optics (4 atoms, 216 k-points, 1 k-point for the optics, 7 empty bands): 5 s on 4 vCPUs (AMD EPYC).", "Together these used 4.8 vCPU-minutes."]}}